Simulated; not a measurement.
{"formula": "TiWMoMn", "space_group": "F-43m", "property": "orbital make-up of the electronic states", "method": {"name": "r²SCAN, with Löwdin's projections of the states", "program": "our DFT code", "known_error": "In our tests on 61 crystals, our DFT code and VASP agreed within 0.05 eV on a centre and 1 point on a share nine times in ten, but another choice of orbitals often changes a share by 10 to 60% of itself, and typically moves a centre by 0.1 eV, or by 0.3 for an early metal's d and 0.7 for a metal's p."}, "notes": ["Our DFT code projects the states on free atoms' orbitals, made orthogonal by Löwdin's method, and our own script averages over energy, so counts and shares are approximate.", "A shell's centre is the mean energy of the middle 80% of its filled states, over all its element's atoms, and its marks are the means around their 10% and 90% points. Its count includes its share of the bonds, so a formally empty shell has one too.", "Energies are from the Fermi level, and states are counted down to −12 eV, or −17 for Ti 3d, W 5d and Mo 4d. A shell may have gaps between its marks, so its centre is a mean and needn't be a level. Weight in a distant band can pull a mark far out, and the centre too.", "Densities of states are of both spins, and are converged to about 5%, except beside narrow peaks and in dips. Those at the Fermi level are averaged over about 0.1 eV, so beside a steep edge they take in its tail.", "The rest of the states lies in shells that aren't named, such as most elements' outer s, or in no orbital, as between the atoms. Most metals' empty p shells aren't projected on, so their neighbours' counts and shares take in part of that weight.", "These states are calculated without spin–orbit coupling, which would split W 5d.", "The remaining notes are on the crystal's structure and ground state.", "r²SCAN can give a metal moments that are too large, or that the real one lacks, and can choose the wrong order."], "values": {"filled_shells": {"Ti 3d": {"electrons_per_atom": 2.9, "centre_eV": -1.8, "lower_mark_eV": -4.1, "upper_mark_eV": -0.4}, "W 5d": {"electrons_per_atom": 4.9, "centre_eV": -2.64, "lower_mark_eV": -4.1, "upper_mark_eV": -1.0}, "Mo 4d": {"electrons_per_atom": 5.5, "centre_eV": -2.33, "lower_mark_eV": -4.2, "upper_mark_eV": -0.7}, "Mn 3d": {"electrons_per_atom": 5.8, "centre_eV": -1.84, "lower_mark_eV": -3.5, "upper_mark_eV": -0.5}}, "states_at_the_fermi_level_per_eV_per_atom": 0.53, "mean_states_per_eV_per_atom_in_ranges_from_the_fermi_level": {"−1.5 to 0 eV": 1.21, "−0.3 to 0 eV": 0.67, "0 to 0.3 eV": 0.39, "0 to 1.5 eV": 0.66}, "shares_at_the_fermi_level_percent": {"Mn 3d": 33, "Ti 3d": 22, "Mo 4d": 16, "W 5d": 11, "the rest": 18}, "states_at_the_fermi_level_per_eV_per_atom_of_its_element": {"Ti 3d": 0.48, "W 5d": 0.23, "Mo 4d": 0.34, "Mn 3d": 0.69}}, "structure": {"cell": {"a": 6.151}, "sites": [["Ti", "4a", 0, 0, 0], ["W", "4b", 0.5, 0.5, 0.5], ["Mo", "4c", 0.25, 0.25, 0.25], ["Mn", "4d", 0.75, 0.75, 0.75]], "relaxed_in": "r²SCAN", "starting_structure": "a calculated one from the Alexandria database"}, "ground_state": {"method": "r²SCAN", "program": "our DFT code", "energy_above_hull_meV_per_atom": 79, "magnetic_order": "ferromagnetic"}, "notes_on_the_results": {"notes": ["Within 1.5 eV of the Fermi level the density of states, per eV and atom and averaged over about 0.1 eV, is highest (1.59) at −0.55 eV. Within 1.5 eV of the Fermi level it is lowest (0.32) at +0.30 eV."]}, "run_times": {"this_property": ["Our DFT code, r²SCAN single point with density of states, 2 runs (4 atoms, 19×19×19 k-mesh for the density of states, spin-polarised): 68 s (10×10×10 k-mesh) and 1.9 min (15×15×15 k-mesh) on 4 vCPUs (Intel Xeon)."]}}